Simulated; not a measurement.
{"formula": "PtAgAu", "space_group": "C2/m", "property": "Bader charges", "method": {"name": "r²SCAN, with Bader's analysis of the density", "program": "our DFT code", "known_error": "In our tests on over 100 crystals, our DFT code's and VASP's mean charges of an element differed by 0.01 e in the median, and by about 0.3 e at most, in perchlorates, where our DFT code's match a calculation with all the electrons."}, "notes": ["A Bader charge is not an oxidation state: in a salt it's usually smaller, and in an alloy it also counts how the atoms share the space.", "Our own script averages the atoms' charges, and gives any maximum of the density on a bond between two like atoms of a non-metal or metalloid to those atoms.", "Electrons between the atoms, as in an electride, count as an atom's unless the density has a maximum there.", "The values leave out spin–orbit coupling."], "values": {"mean_charges_e": {"Pt": -0.17, "Ag": 0.26, "Au": -0.09}, "mean_basin_volumes_Å3": {"Pt": 17.4, "Ag": 14.9, "Au": 17.4}}, "structure": {"cell": {"a": 8.814, "b": 4.07, "c": 5.785, "beta": 106.51}, "sites": [["Pt", "4i", 0.1647, 0, 0.0764], ["Ag", "4i", 0.1686, 0, 0.5827], ["Au", "4i", 0.4973, 0, 0.2466]], "relaxed_in": "r²SCAN", "starting_structure": "a calculated one from the Alexandria database"}, "ground_state": {"method": "r²SCAN", "program": "our DFT code", "energy_above_hull_meV_per_atom": 42, "magnetic_order": "none"}, "run_times": {"this_property": ["Our DFT code, r²SCAN single point with Bader charges (6 atoms, 972 k-points): 25 s on 4 vCPUs (Intel Xeon)."]}}